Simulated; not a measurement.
{"formula": "Ba3NbO6", "space_group": "P1", "property": "surface energy and band edges", "of": {"face": "(1 0 0)", "terminations": ["Ba, with O at 1.11 Å beneath it as cut", "BaO, with O at 0.48 Å beneath it as cut"]}, "method": {"name": "r²SCAN on a slab", "program": "dft"}, "notes": ["Those differ slightly, which adds to the error of any difference between the runs, and can by itself fail a check.", "The cut breaks 23.2 Ba–O (2.59 to 3.35 Å) bonds per nm², for the two new faces together.", "The slab's two sides differ, so its energy and stress are their means, and any pair of numbers is in the order of the terminations.", "The slab is bare and stoichiometric. A learned potential (PET-OMat) chose its cut.", "The remaining notes are on the crystal's structure and ground state.", "Where the moments lie on non-metals, the gap in r²SCAN can be far narrower than a hybrid functional's.", "r²SCAN can choose the wrong magnetic order, or give one to a crystal that really has none."], "caution": "Some of these results are doubtful; see the notes after them.", "values": {"mean_surface_energy_J_per_m2": null, "ionisation_energy_eV": null, "electron_affinity_eV": null}, "structure": {"cell": {"a": 6.105, "b": 6.125, "c": 6.422, "alpha": 61.35, "beta": 61.5, "gamma": 61.22}, "sites": [["Ba", "1a", 0, 0, 0], ["Ba", "1a", 0.2155, 0.2688, 0.2811], ["Ba", "1a", 0.4578, 0.5027, 0.5597], ["Nb", "1a", 0.7297, 0.7628, 0.754], ["O", "1a", 0.4335, 0.9141, 0.6162], ["O", "1a", 0.4518, 0.6162, 0.1041], ["O", "1a", 0.5121, 0.0171, 0.9593], ["O", "1a", 0.8624, 0.4571, 0.6536], ["O", "1a", 0.9048, -0.0029, 0.4729], ["O", "1a", 0.9976, 0.594, 0.9234]], "relaxed_in": "r²SCAN", "starting_structure": "a calculated one from the Alexandria database", "slab": {"atoms": 40, "thickness_A": 20.3, "surface_cell": {"a": 6.12, "b": 6.42, "gamma": 61.3}}}, "ground_state": {"method": "r²SCAN", "program": "dft", "energy_above_hull_meV_per_atom": 93, "magnetic_order": "ferromagnetic", "kind_of_order_is_decided_in_this_method": false}, "notes_on_the_results": {"notes": ["As cut, the slab has an electric field inside, from a polar cut or from charge that passes between its sides, and it wasn't relaxed. Another termination of this face needn't have one. Such a field tilts a slab's levels, and makes its energy depend on its thickness. So its figures are unreliable, and none is given as a value.", "The remaining notes are on the crystal's structure and ground state.", "The magnetic order is undecided, since the lowest states are too close to rank with confidence.", "The gap depends on the order: in r²SCAN and on the same k-points, another state, with opposed spins and no net moment, has a gap that is 0.05 eV wider."], "on_the_method": {"known_error": "None applies, since it gives no value."}}, "run_times": {"this_property": ["The learned potential PET-OMat, first guess at the structure, which DFT may not use (10 atoms): 11 s on 4 vCPUs (AMD EPYC).", "The learned potential PET-OMat, screening and relaxations of candidate slabs, 6 runs (at most 96 atoms): from 81 s (1 face) to 4.4 min (12 faces) on 16 vCPUs, summing to 13 min.", "r²SCAN single point, 35 runs (spin-polarised): from 9 s (20 atoms, 40 k-points) to 19 min (80 atoms, 54 k-points, cell with vacuum) on 16 vCPUs, summing to 2.4 h.", "r²SCAN single point, 3 runs (spin-polarised, cell with vacuum): from 13 min (100 atoms, 45 k-points) to 19 min (120 atoms, 35 k-points) on 32 vCPUs (AMD EPYC), summing to 47 min.", "r²SCAN single point, 3 runs (10 atoms, 80 k-points, spin-polarised): 24 to 27 s each on 4 vCPUs (AMD EPYC), summing to 75 s.", "r²SCAN relaxation in a fixed cell, 7 runs (spin-polarised, cell with vacuum): from 65 s (40 atoms, 6 k-points, 8 steps) to 21 min (100 atoms, 8 k-points, 25 steps) on 16 vCPUs (AMD EPYC), summing to 59 min.", "r²SCAN single point, 2 runs (spin-polarised): 4 s (20 atoms, 120 k-points) and 6 s (10 atoms, 1,323 k-points) on one H100 GPU.", "r²SCAN single point with band energies, 3 runs (spin-polarised, cell with vacuum): from 10 min (120 atoms, 12 k-points, bands at 17 k-points) to 12 min (60 atoms, 63 k-points, bands at 20 k-points) on 16 vCPUs (AMD EPYC), summing to 34 min.", "r²SCAN single point with band energies (10 atoms, 48 k-points, bands at 1 k-point, spin-polarised): 22 s on 4 vCPUs (AMD EPYC).", "HSE06 single point with band energies (10 atoms, 48 k-points, bands at 7 k-points, spin-polarised): 3.0 min on 16 vCPUs (AMD EPYC).", "HSE06 single point (40 atoms, 12 k-points, spin-polarised, cell with vacuum): 5.9 min on 16 vCPUs (AMD EPYC).", "r²SCAN single point, 2 runs (40 atoms, spin-polarised, cell with vacuum): 2.9 min (16 k-points) and 14 min (81 k-points) on 16 vCPUs (AMD EPYC).", "Together these used 99 vCPU-hours and 10 s of an H100.", "These runs were for 10 cuts of its faces together."]}}